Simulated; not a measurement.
{"formula": "Na3Ce2NpS6", "space_group": "C2/m", "property": "Bader charges", "method": {"name": "r²SCAN, with Bader's analysis of the density", "program": "our DFT code", "known_error": "In our tests on over 100 crystals, our DFT code's and VASP's mean charges of an element differed by 0.01 e in the median, and by about 0.3 e at most, in perchlorates, where our DFT code's match a calculation with all the electrons."}, "notes": ["A Bader charge is not an oxidation state: in a salt it's usually smaller, and in an alloy it also counts how the atoms share the space.", "Our own script averages the atoms' charges, and gives any maximum of the density on a bond between two like atoms of a non-metal or metalloid to those atoms.", "The values leave out spin–orbit coupling.", "The remaining notes are on the crystal's structure and ground state.", "r²SCAN leaves the 4f electron of trivalent Ce at the Fermi level, which can make an insulator a metal. A partly filled 4f shell has several states in r²SCAN, and a calculation can end in one that is up to 0.1 eV per atom above the lowest.", "A partly filled 5f shell has several states in r²SCAN, and a calculation can end in one that is up to 0.1 eV per atom above the lowest, with another gap and another ranking of the magnetic orders.", "The ground state's moments on neptunium are the spins alone, without the orbital moments that spin–orbit coupling brings. The real moments on neptunium, and their order, may be quite different, or they may vanish.", "r²SCAN puts the filled 5f levels of neptunium too high and the empty ones too low, so the real gap may be much wider than r²SCAN's.", "r²SCAN can choose the wrong magnetic order, or give one to a crystal that really has none."], "caution": "The crystal's structure or ground state is in some doubt; see the notes after the results.", "values": {"mean_charges_e": {"Na": 0.87, "Ce": 1.86, "Np": 1.9, "S": -1.37}, "mean_basin_volumes_Å3": {"Na": 9.7, "Ce": 20.4, "Np": 21.1, "S": 34.1}}, "structure": {"cell": {"a": 7.186, "b": 12.447, "c": 7.03, "beta": 109.92}, "sites": [["Na", "2a", 0, 0, 0], ["Na", "4g", 0, 0.3334, 0], ["Ce", "4h", 0, 0.1667, 0.5], ["Np", "2d", 0, 0.5, 0.5], ["S", "4i", 0.2482, 0, 0.7334], ["S", "8j", 0.2429, 0.3352, 0.7344]], "relaxed_in": "r²SCAN", "starting_structure": "a calculated one from the Alexandria database"}, "ground_state": {"method": "r²SCAN", "program": "our DFT code", "energy_above_hull_meV_per_atom": 0, "magnetic_order": "ferromagnetic", "kind_of_order_is_decided_in_this_method": false}, "notes_on_the_results": {"notes": ["The remaining notes are on the crystal's structure and ground state.", "The magnetic order is undecided, since the states that were compared may fill their orbitals differently."]}, "run_times": {"this_property": ["Our DFT code, r²SCAN single point with Bader charges (12 atoms, 135 k-points, spin-polarised): 98 s on 16 vCPUs (Intel Xeon)."]}}